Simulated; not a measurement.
{"formula": "RaAlH5", "space_group": "Pna2_1", "property": "electric field gradients and quadrupole couplings", "method": {"name": "r²SCAN", "program": "dft", "known_error": "In our tests on 74 crystals, 83 quadrupole couplings of various elements lay typically 10% from the measured ones, and within 25% four times in five, though small ones can be far off."}, "notes": ["The gradients are for atoms at rest. Vzz is the tensor's principal value of largest size. A coupling is the size of eQVzz/h, for the isotope's tabulated quadrupole moment Q (Stone, IAEA, INDC(NDS)-0833, 2021). A site's number counts its element's sites in the structure's order.", "We haven't compared a gradient at Ra with measurement, so the known error doesn't cover it.", "Our tests had no ²H.", "The values leave out spin–orbit coupling.", "The remaining notes are on the crystal's structure and ground state.", "Rough estimates, from structures that learned potentials relaxed, put some other structures of this formula higher, and DFT didn't calculate them.", "Nearly all the compounds of Ra from which the hull is built are copies of like elements' compounds, so a missing competing phase is likelier than usual.", "The gap in r²SCAN is typically 20 to 30% too narrow, by our tests."], "caution": "Some of these results are doubtful; see the notes after them.", "values": {"sites": {"Ra": {"Vzz_1e21_V_per_m2": -6.96, "asymmetry": 0.95}, "Al": {"Vzz_1e21_V_per_m2": -1.68, "asymmetry": 0.27, "Vzz_axis": "towards a neighbouring H", "isotope": "27Al", "quadrupole_coupling_size_MHz": 5.95, "highest_NQR_line_MHz": 1.76}, "H1": {"Vzz_1e21_V_per_m2": 1.0, "asymmetry": 0.08, "isotope": "2H", "quadrupole_coupling_size_MHz": 0.069, "highest_NQR_line_MHz": 0.053}, "H2": {"Vzz_1e21_V_per_m2": 0.59, "asymmetry": 0.19, "isotope": "2H", "quadrupole_coupling_size_MHz": 0.041, "highest_NQR_line_MHz": 0.033}, "H3": {"Vzz_1e21_V_per_m2": 0.56, "asymmetry": 0.04, "isotope": "2H", "quadrupole_coupling_size_MHz": 0.038, "highest_NQR_line_MHz": 0.029}, "H4": {"Vzz_1e21_V_per_m2": 0.63, "asymmetry": 0.2, "isotope": "2H", "quadrupole_coupling_size_MHz": 0.044, "highest_NQR_line_MHz": 0.035}, "H5": {"Vzz_1e21_V_per_m2": 0.61, "asymmetry": 0.17, "isotope": "2H", "quadrupole_coupling_size_MHz": 0.042, "highest_NQR_line_MHz": 0.034}}}, "structure": {"cell": {"a": 9.403, "b": 7.2, "c": 5.186}, "sites": [["Ra", "4a", 0.1871, 0.1516, 0], ["Al", "4a", 0.0405, 0.6534, 0.0193], ["H", "4a", 0.0067, 0.5407, 0.3247], ["H", "4a", 0.0777, 0.7901, 0.7564], ["H", "4a", 0.0834, 0.8329, 0.2277], ["H", "4a", 0.1364, 0.3023, 0.5156], ["H", "4a", 0.2027, 0.5472, 0.0279]], "relaxed_in": "r²SCAN", "starting_structure": "a guess, made by putting other elements into another crystal's structure, with its cell estimated from like compounds, by learned potentials and a fit to DFT's volumes"}, "ground_state": {"method": "r²SCAN", "program": "dft", "energy_above_hull_meV_per_atom": 0, "magnetic_order": "none"}, "notes_on_the_results": {"notes": ["By Löwdin's projections, Al's p orbital along the axis of Vzz holds 0.68 electrons, and the two across it 0.61 each on average. These counts move charge from anions to cations, so they compare only between sites with like neighbours, and to about 0.03 electron. In our tests an imbalance of under 0.2 electron followed the gradient poorly.", "Where the asymmetry is near 1, Vzz's sign and axis say little."]}, "run_times": {"this_property": ["r²SCAN single point with electric field gradients (28 atoms, 120 k-points): 12 s on 16 vCPUs (Intel Xeon).", "r²SCAN single point (28 atoms, 120 k-points): 16 s on 16 vCPUs (Intel Xeon).", "Together these used 7.5 vCPU-minutes."]}}